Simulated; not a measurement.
{"formula": "SrBi5O9", "space_group": "P1", "property": "Bader charges", "method": {"name": "r²SCAN+rVV10, with Bader's analysis of the density", "program": "our DFT code", "known_error": "In our tests on over 100 crystals, our DFT code's and VASP's mean charges of an element differed by 0.01 e in the median, and by about 0.3 e at most, in perchlorates, where our DFT code's match a calculation with all the electrons."}, "notes": ["Sites are numbered by element in the order of the structure's list, and are given only where an element's atoms differ by 0.05 e or more.", "A Bader charge is not an oxidation state: in a salt it's usually smaller, and in an alloy it also counts how the atoms share the space.", "Our own script averages the atoms' charges, and gives any maximum of the density on a bond between two like atoms of a non-metal or metalloid to those atoms.", "Electrons between the atoms, as in an electride, count as an atom's unless the density has a maximum there.", "The values leave out spin–orbit coupling."], "caution": "The crystal's structure or ground state is in some doubt; see the notes after the results.", "values": {"mean_charges_e": {"Sr": 1.64, "Bi": 1.92, "O": -1.25}, "charges_of_unlike_sites_e": {"Bi1": 1.87, "Bi2": 1.81, "Bi3": 1.96, "Bi4": 2.15, "Bi5": 1.81, "O1": -1.26, "O2": -1.16, "O3": -1.27, "O4": -1.3, "O5": -1.26, "O6": -1.24, "O7": -1.23, "O8": -1.25, "O9": -1.28}, "mean_basin_volumes_Å3": {"Sr": 16.9, "Bi": 19.8, "O": 15.6}}, "structure": {"cell": {"a": 3.94, "b": 6.837, "c": 9.529, "alpha": 89.96, "beta": 87.7, "gamma": 91.51}, "sites": [["Sr", "1a", 0, 0, 0], ["Bi", "1a", 0.0285, 0.362, 0.6452], ["Bi", "1a", 0.4905, 0.1686, 0.3195], ["Bi", "1a", 0.4959, 0.4827, 0.9626], ["Bi", "1a", 0.5826, 0.8376, 0.6561], ["Bi", "1a", 1.103, 0.6703, 0.3042], ["O", "1a", 0.0665, 0.3149, 0.8639], ["O", "1a", 0.0907, 0.7849, 0.5765], ["O", "1a", -0.1138, 0.9654, 0.2768], ["O", "1a", 0.4823, 0.2062, 0.1018], ["O", "1a", 0.5155, 0.8702, 0.8682], ["O", "1a", 0.5918, 0.5206, 0.7177], ["O", "1a", 0.6276, 0.144, 0.6069], ["O", "1a", 0.6962, 0.4678, 0.3482], ["O", "1a", 1.0702, 0.6408, 0.0854]], "relaxed_in": "r²SCAN+rVV10", "starting_structure": "a calculated one from the Materials Project"}, "ground_state": {"method": "r²SCAN+rVV10", "program": "our DFT code", "energy_above_hull_meV_per_atom": 91, "magnetic_order": "none"}, "notes_on_the_results": {"notes": ["The remaining notes are on the crystal's structure and ground state.", "The crystal's relaxation moved far from the starting structure.", "Started from a learned potential's guess instead, DFT relaxes the crystal into another form, with space group P1 and 16.86 Å³ per atom, which is 10 meV per atom lower, and which the energy above the hull doesn't count."]}, "run_times": {"this_property": ["Our DFT code, r²SCAN+rVV10 single point with Bader charges (15 atoms, 360 k-points): 42 s on 16 vCPUs (AMD EPYC)."]}}